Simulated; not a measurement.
{"formula": "MnRhZn", "space_group": "Cm", "property": "orbital make-up of the electronic states", "method": {"name": "r²SCAN, with Löwdin's projections of the states", "program": "our DFT code", "known_error": "In our tests on 61 crystals, our DFT code and VASP agreed within 0.05 eV on a centre and 1 point on a share nine times in ten, but another choice of orbitals often changes a share by 10 to 60% of itself, and typically moves a centre by 0.1 eV, or by 0.3 for an early metal's d and 0.7 for a metal's p."}, "notes": ["Our DFT code projects the states on free atoms' orbitals, made orthogonal by Löwdin's method, and our own script averages over energy, so counts and shares are approximate.", "A shell's centre is the mean energy of the middle 80% of its filled states, over all its element's atoms, and its marks are the means around their 10% and 90% points. Its count includes its share of the bonds, so a formally empty shell has one too.", "In our tests against measurement (in arXiv:1505.05245 and arXiv:2007.11150), r²SCAN put the d states of Zn and Cd 1.6 to 3.2 eV too high.", "Energies are from the Fermi level, and states are counted down to −12 eV, or −17 for Zn 3d. A shell may have gaps between its marks, so its centre is a mean and needn't be a level. Weight in a distant band can pull a mark far out, and the centre too.", "Densities of states are of both spins, and are converged to about 5%, except beside narrow peaks and in dips. Those at the Fermi level are averaged over about 0.1 eV, so beside a steep edge they take in its tail.", "The rest of the states lies in shells that aren't named, such as most elements' outer s, or in no orbital, as between the atoms. Most metals' empty p shells aren't projected on, so their neighbours' counts and shares take in part of that weight.", "The remaining notes are on the crystal's structure and ground state.", "The crystal's structure is within 0.1 Å of space group Imm2.", "r²SCAN can give a metal moments that are too large, or that the real one lacks, and can choose the wrong order.", "r²SCAN's large moments on Mn made several metals' volumes over 5% too large in our tests."], "caution": "The crystal's structure or ground state is in some doubt; see the notes after the results.", "structure": {"cell": {"a": 8.547, "b": 3.568, "c": 2.858, "beta": 108.78}, "sites": [["Mn", "2a", 0, 0, 0], ["Rh", "2a", 0.3398, 0, 0.329], ["Zn", "2a", 0.6751, 0, 0.6686]], "relaxed_in": "r²SCAN", "starting_structure": "a calculated one from the Alexandria database"}, "values": {"filled_shells": {"Mn 3d": {"electrons_per_atom": 5.6, "centre_eV": -3.1, "lower_mark_eV": -4.6, "upper_mark_eV": -1.2}, "Rh 4d": {"electrons_per_atom": 8.6, "centre_eV": -2.57, "lower_mark_eV": -4.7, "upper_mark_eV": -1.0}, "Zn 3d": {"electrons_per_atom": 10.0, "centre_eV": -7.45, "lower_mark_eV": -7.7, "upper_mark_eV": -6.9}}, "states_at_the_fermi_level_per_eV_per_atom": 0.35, "mean_states_per_eV_per_atom_in_ranges_from_the_fermi_level": {"−1.5 to 0 eV": 0.77, "−0.3 to 0 eV": 0.34, "0 to 0.3 eV": 0.35, "0 to 1.5 eV": 0.48}, "shares_at_the_fermi_level_percent": {"Rh 4d": 36, "Mn 3d": 25, "Zn 3d": 1, "the rest": 38}, "states_at_the_fermi_level_per_eV_per_atom_of_its_element": {"Mn 3d": 0.26, "Rh 4d": 0.38, "Zn 3d": 0.008}}, "ground_state": {"method": "r²SCAN", "program": "our DFT code", "energy_above_hull_meV_per_atom": 0, "magnetic_order": "antiferromagnetic"}, "notes_on_the_results": {"notes": ["Within 1.5 eV of the Fermi level the density of states, per eV and atom and averaged over about 0.1 eV, is highest (1.35) at −1.35 eV. Within 1.5 eV of the Fermi level it is lowest (0.30) at −0.30 eV.", "The remaining notes are on the crystal's structure and ground state.", "The crystal's relaxation began in space group I4mm with 3 atoms in the primitive cell, and didn't keep that symmetry.", "Against the structure on which the magnetic orders were first compared, the lowest one's relaxation strains the crystal by up to 12.4%."]}, "run_times": {"this_property": ["Our DFT code, r²SCAN single point with density of states (6 atoms, 847 k-points, 4,800-point k-mesh for the density of states, spin-polarised): 2.0 min on 16 vCPUs (AMD EPYC)."]}}